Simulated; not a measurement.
{"material": "amorphous Ga₆₁In₁₅Zn₁₃Si₁₁ oxide", "nominal_atomic_percent": {"Ga": 24.5, "In": 6.02, "O": 59.84, "Si": 4.42, "Zn": 5.22}, "how_its_cells_were_made": "The learned potential PET-MAD-S 1.6 cooled 6 melts of about 98 atoms (starting temperature 2900 to 3300 K) at 63 to 74 K/ps, with its pressure corrected to DFT's, to 45% of their starting temperature, and then to 300 K in a few ps. VASP, in r²SCAN+rVV10 without spin, then relaxed each glass's atoms and volume at 0 K. Springs kept the hot anions from pairing. So fast a quench leaves more disorder than a real glass has, and the composition may really crystallise or unmix.", "cell": "Number 6 of 6. One cell's values scatter about the glass's.", "atoms_in_the_cell": {"Ga": 24, "In": 6, "O": 59, "Si": 4, "Zn": 6}, "structure": {"method": "A learned potential's quench, last relaxed in r²SCAN+rVV10 by our DFT code.", "cubic_cell_side_angstrom": 10.599, "positions_angstrom": {"Ga": [[9.89, 4.88, 8.66], [7.17, 8.2, 5.01], [2.38, 8.95, 10.15], [9.21, 9.38, 2.86], [10.19, 7.93, 5.43], [6.47, 5.38, 5.26], [4.32, 7.88, 7.8], [4.35, 4.01, 2.99], [5.47, 2.62, 5.58], [0.69, 0.07, 7.63], [6.51, 0.49, 3.88], [8.39, 6.13, 2.78], [0.41, 0.28, 0.37], [9.26, 8.05, 0.35], [3.63, 10.42, 5.81], [0.65, 0.39, 4.47], [4.65, 5.09, 9.23], [3.71, 1.65, 7.82], [1.77, 3.11, 9.61], [5.74, 10.0, 8.94], [0.02, 2.71, 6.74], [7.29, 3.66, 8.04], [6.72, 10.08, 1.27], [1.38, 4.94, 4.18]], "In": [[9.01, 2.84, 3.62], [4.65, 2.12, 0.32], [7.22, 4.1, 0.46], [3.4, 10.28, 2.58], [1.66, 2.59, 2.33], [7.57, 6.95, 8.13]], "O": [[0.5, 4.65, 9.98], [7.17, 2.16, 4.15], [9.4, 7.95, 9.13], [7.16, 9.99, 5.24], [3.14, 4.43, 10.11], [5.01, 7.87, 1.39], [0.91, 2.15, 0.38], [10.27, 9.41, 4.33], [0.97, 4.58, 2.42], [5.76, 7.05, 4.96], [6.15, 8.43, 7.95], [6.79, 5.25, 7.08], [3.19, 1.83, 9.52], [6.89, 5.98, 1.6], [3.25, 8.18, 3.23], [5.82, 0.35, 10.55], [7.69, 0.14, 8.54], [5.81, 3.69, 9.4], [0.01, 0.98, 6.05], [9.18, 0.53, 0.07], [4.16, 3.13, 6.88], [8.11, 7.92, 3.38], [8.72, 3.98, 1.9], [10.56, 6.4, 4.53], [3.74, 8.63, 6.22], [8.24, 5.33, 9.38], [7.95, 0.06, 2.52], [2.4, 10.59, 4.37], [3.88, 5.71, 2.47], [4.0, 9.0, 9.26], [10.22, 9.22, 1.35], [3.53, 1.72, 2.01], [2.77, 3.5, 3.88], [9.21, 3.89, 7.25], [4.88, 0.96, 4.95], [8.47, 7.52, 6.19], [1.51, 7.49, 9.12], [9.53, 6.56, 1.36], [5.47, 10.18, 2.64], [2.57, 7.37, 0.79], [0.33, 8.77, 7.01], [8.11, 2.67, 9.51], [7.32, 8.4, 0.46], [0.94, 9.99, 9.35], [6.89, 2.44, 6.75], [3.93, 6.08, 7.86], [2.43, 0.54, 7.07], [8.06, 5.11, 4.32], [0.02, 1.44, 3.09], [2.11, 10.12, 0.97], [5.54, 3.46, 1.61], [10.46, 6.25, 7.54], [5.07, 0.4, 7.55], [10.1, 1.44, 8.35], [2.5, 5.81, 5.37], [5.31, 4.16, 4.59], [5.81, 6.45, 9.88], [10.6, 3.64, 5.01], [1.45, 3.42, 7.74]], "Si": [[3.63, 7.2, 2.0], [0.18, 7.69, 8.24], [8.74, 1.18, 9.27], [6.23, 7.13, 0.69]], "Zn": [[7.04, 0.52, 6.77], [1.98, 5.96, 10.27], [9.49, 5.24, 5.72], [3.7, 7.21, 4.88], [2.92, 4.6, 6.74], [10.28, 4.78, 1.1]]}}, "density": {"method": "The volume that VASP's r²SCAN+rVV10 gave after the learned potential's quench.", "known_error": "It was 4% from the measured density (root mean square) in 45 oxide glasses and dense films.", "g_per_cm3": 5.31}, "thermal_conductivity": {"method": "Calculated by the harmonic theory of Allen and Feldman, in r²SCAN+rVV10 without spin, by our plane-wave PAW DFT code. That relaxed the cell's atoms again at its volume, to 0.003 eV/Å, and found its force constants by perturbation theory, at 500 eV and Γ. They were interpolated to 4×4×4 wavevectors, with the long-ranged forces of the Born charges. A mode's diffusivity sums its couplings to the others by the heat flux, and we gave that sum's delta function a Gaussian's standard deviation of 1.1 meV, which is four spacings of the lower half of the modes. The modes have Bose–Einstein statistics, and the structure is frozen at every temperature. Anharmonicity, the long free paths of sound waves, any electrons' heat and a film's interfaces are left out.", "known_error": "It usually reads low, and it failed its check on films. For about 55 bulk oxide glasses at room temperature, it gave a median 0.8 of the measured value, and 0.65 to 1.1 for eight in ten. About a quarter of those were measured as diffusivities, which we multiplied by our own heat capacities. For 19 oxide and nitride films the median was 0.8 too, but that range was 0.5 to 1.6, and it predicted the changes between one laboratory's films no better than assuming none. In–Zn and In–Ga–Zn oxides read 0.45 to 0.75, and no oxide of Hf or Zr could be checked. Other temperatures are nearly unchecked, and the cold values can be much lower still, as Si₃N₄'s was at 100 K.", "at_300_k_w_per_m_k": 0.789, "along_x_y_and_z_at_300_k_w_per_m_k": [0.766, 0.81, 0.79], "by_temperature_w_per_m_k": {"100 K": 0.457, "150 K": 0.596, "200 K": 0.685, "250 K": 0.746, "300 K": 0.789, "400 K": 0.841, "500 K": 0.871, "600 K": 0.888}}, "dielectric_response": {"method": "Perturbation theory in r²SCAN+rVV10 by our DFT code, on a shifted 2×2×2 mesh, with the ions' part from the harmonic modes at Γ. One soft mode can dominate that part in a cell.", "known_error": "These weren't themselves checked against measurements. In 356 oxide cells both constants were a median 2% above those of a method in VASP, whose static constant erred by about 25% against measured oxides. That one was 1.6 to 1.8 times too high for five of nine films with much La or Zr, and only 0.4 to 0.6 of the four highest measured constants, those of Nb₂O₅, SrTa₂O₆, LaLuO₃ and a bismuth borate.", "electronic_dielectric_constant": 3.64, "static_dielectric_constant": 12.0, "mean_born_charges_e": {"Ga": 2.96, "In": 3.22, "O": -1.97, "Si": 3.28, "Zn": 2.12}}, "run_times": ["r²SCAN+rVV10 relaxation, perturbation theory with a field and Allen–Feldman sums in our DFT code (99 atoms): 588 s on 16 vCPUs (AMD EPYC)."]}